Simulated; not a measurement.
{"formula": "BeTe", "space_group": "P6_3mc", "property": "band gap", "method": {"name": "HSE06, without phonons or spin–orbit coupling, but for the values that name the coupling", "program": "dft", "known_error": "In our tests on 150 semiconductors to which it gave 1 to 4 eV, HSE06 missed the measured gap by 0.3 eV on average, and was up to about 1 eV too narrow in ionic ones."}, "notes": ["The change that spin–orbit coupling makes to the gap is from HSE06 made self-consistent with it.", "In our tests on 16 gaps under 4 eV, HSE06 with the coupling was 0.2 eV narrower than measured on average, and it can be 1 eV narrower in an ionic crystal."], "values": {"band_gap_eV": 2.92, "gap_type": "indirect", "valence_top_at": "Γ", "conduction_bottom_at": "M", "least_direct_gap_eV": 3.53, "least_direct_gap_at": "Γ", "band_gap_with_spin_orbit_eV": 2.59, "least_direct_gap_with_spin_orbit_eV": 3.21}, "measured": ["Measured on BeTe (F-43m): band gap 2.8 eV.", "Measured on BeTe (zinc blende, F-43m): smallest direct gap 4.1 eV (300 K, optical reflection)."], "structure": {"cell": {"a": 3.987, "c": 6.582}, "sites": [["Be", "2b", "1/3", "2/3", 0], ["Te", "2b", "1/3", "2/3", 0.3736]], "relaxed_in": "r²SCAN", "starting_structure": "a calculated one from the Materials Project"}, "ground_state": {"method": "r²SCAN", "program": "dft", "energy_above_hull_meV_per_atom": 6, "band_gap_eV": 2.57, "band_gap_with_spin_orbit_eV": 2.28, "magnetic_order": "none"}, "notes_on_the_results": {"notes": ["The remaining notes are on the crystal's structure and ground state.", "The crystal lies 6 meV per atom above another structure of this formula, one from the Materials Project in space group F-43m."]}, "run_times": {"this_property": ["HSE06 single point (4 atoms, 144 k-points): 6 s on 16 vCPUs (AMD EPYC).", "HSE06 single point with band energies (4 atoms, 75 k-points, bands at 1 k-point): 5 s on 16 vCPUs (AMD EPYC).", "HSE06+SOC single point with band energies (4 atoms, 75 k-points, bands at 1 k-point): 37 s on 16 vCPUs (AMD EPYC).", "Together these used 13 vCPU-minutes."]}}